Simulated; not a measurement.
{"formula": "Y3Rh8Sn", "space_group": "R3m", "property": "optical response and colour of a metal", "method": {"name": "r²SCAN", "program": "dft", "known_error": "In our tests on 21 metals, its reflectance near 633 nm missed the measured one by 4 percentage points in the median, but by 19 to 28 in copper, TiN and AuAl₂, and in an earlier test by 38 in VN."}, "notes": ["The spectrum is that of independent particles, without local fields or spin–orbit coupling. The free electrons' damping isn't calculated, but taken as 0.1 eV. The transitions between bands are smeared by 0.1 eV, and their lifetimes, which would smooth peaks and dips, are left out.", "A reflectance is a flat surface's at normal incidence, and the colour is that of its mirror reflection in daylight. They and ε are means over polarisations. The film is free-standing and has that mean ε, and the sunlight is AM1.5G. The sphere is far smaller than the wavelength, and a value for a range is a mean over photon energy.", "The lowest plasmon is taken as the first energy at which ε₁ rises through zero with an ε₂ under 2, or under 5 if that zero is sharp. The strongest peak of energy loss can lie far higher. Over 8 eV ε₁ often grazes zero, so the plasmon can be many eV wide, and another zero could have counted. Its energy hasn't been tested against measurement."], "values": {"unscreened_plasma_energy_of_free_electrons_eV": 3.29, "least_unscreened_plasma_energy_over_polarisations_eV": 3.03, "polarisation_of_plasmon_and_onset": "across c", "lowest_plasmon_eV": 10.11, "interband_onset_eV": null, "reflectance_percent": {"450 nm": 55, "550 nm": 66, "633 nm": 71, "650 nm": 71}, "permittivity_at_633_nm": {"ε1": -16, "ε2": 28}, "interband_ε2": {"0.5 eV": 96, "0.75 eV": 69, "1 eV": 57, "1.25 eV": 45, "1.5 eV": 50, "2 eV": 26, "3 eV": 16, "5 eV": 8.8}, "plasmonic_quality_−ε1/ε2_at_633_nm": 0.57, "colour_CIELAB": {"L*": 85, "a*": 1, "b*": 9, "C*": 10}, "sunlight_absorbed_by_an_opaque_piece_percent": 33, "daylight_through_a_10_nm_film_percent": 20, "width_of_hyperbolic_range_eV": 0.0, "absorption_of_a_small_sphere_in_water_um2_per_um3": {"400 to 700 nm": 14, "700 to 1350 nm": 3.0}, "mean_interband_ε2_from_800_to_2500_nm": 60}, "structure": {"cell": {"a": 5.274, "c": 25.908}, "sites": [["Y", "3a", 0, 0, 0], ["Y", "3a", 0, 0, 0.1278], ["Y", "3a", 0, 0, 0.5083], ["Rh", "3a", 0, 0, 0.3153], ["Rh", "3a", 0, 0, 0.8157], ["Rh", "9b", 0.1676, 0.8324, 0.3989], ["Rh", "9b", 0.167, 0.833, 0.8995], ["Sn", "3a", 0, 0, 0.6308]], "relaxed_in": "r²SCAN", "starting_structure": "a calculated one from the Alexandria database"}, "ground_state": {"method": "r²SCAN", "program": "dft", "energy_above_hull_meV_per_atom": 45, "magnetic_order": "none"}, "notes_on_the_results": {"notes": ["The free electrons' plasma energy is 3.29 eV (3.4 across c and 3.0 along c). The plasmon is given for light polarised across c, where the crystal conducts best. That polarisation's ε₁ first rises through zero at 1.34 eV, but with an ε₂ of 45 that is too damped to count as a plasmon. The lowest zero that is sharp, or has little loss, is the plasmon at 10.11 eV.", "For light polarised across c, the ε₂ of the transitions between bands is already over 1 at 0.3 eV, the lowest energy that is looked at, so no onset is given. A clear window, in which it stays under 1 just above the plasmon, is looked for only where the plasmon lies under 5 eV.", "The absorption of a small sphere of it in water has no strong, clear peak between 0.5 and 5 eV, but rises to 61 μm² per μm³ by 5 eV. The sphere's plasmon needs ε₁ near −3.5 and a small ε₂.", "From 0.88 eV to 1.03 eV, ε₁ is negative for one polarisation and positive for another, and that is the widest of several such stretches. But to count as hyperbolic it has to be larger in size than ε₂ in both, and no such range is 0.05 eV wide. Within that stretch it comes nearest at 0.96 eV, where ε is −3.4 + 60i across c and 2.6 + 58i along c."]}, "run_times": {"this_property": ["r²SCAN single point with independent-particle optics (12 atoms, 256 k-points, 210 bands, k·p interpolation between the k-points): 4.3 min on 4 vCPUs (Intel Xeon)."]}}